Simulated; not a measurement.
{"formula": "Y2SiO4Se", "space_group": "Pbcm", "property": "infrared spectrum", "method": {"name": "r²SCAN, from the harmonic vibrations at Γ and the Born charges", "program": "dft", "known_error": "In our tests of r²SCAN on 200 measured infrared and Raman lines of 41 crystals, half of the frequencies were within 1.6% and nine in ten within 7%, soft ones worst, but no intensity was compared with a measurement."}, "notes": ["By symmetry, the optical modes are 12Ag + 14B1g + 12B2g + 10B3g, seen in Raman spectra alone; 11B1u + 13B2u + 11B3u, seen in infrared spectra alone; and 10Au, seen in neither.", "Only a few kinds of bond are examined in naming a mode's motion, so it may also stretch others.", "The lines are at their harmonic, transverse frequencies. Stability away from Γ wasn't calculated. Intensities are areas, averaged over directions and for a mole of the formula as it's written. A relative one has the largest as 100, and is null where symmetry forbids the line. Brackets give the direction of the field that is absorbed. Only the main shares of the kinetic energy are given.", "The remaining notes are on the crystal's structure and ground state.", "The gap in r²SCAN is typically 20 to 30% too narrow, by our tests."], "structure": {"cell": {"a": 6.01, "b": 6.942, "c": 10.796}, "sites": [["Y", "4c", 0.1082, 0.25, 0], ["Y", "4d", 0.3688, 0.5292, 0.25], ["Si", "4c", 0.6128, 0.25, 0], ["O", "8e", 0.2244, 0.5693, 0.0315], ["O", "8e", 0.4467, 0.2396, 0.6201], ["Se", "4d", 0.0751, 0.8738, 0.25]], "relaxed_in": "r²SCAN", "starting_structure": "a calculated one from the Open Quantum Materials Database"}, "values": {"infrared_active_lines": 35, "strongest_line_cm-1": 944, "its_intensity_km_per_mol": 956, "total_intensity_km_per_mol": 6389, "highest_polar_longitudinal_frequency_cm-1": 999, "lines": [{"frequency_cm-1": 60, "symmetry": "B1u (∥ c)", "relative_intensity": 7, "raman_active": false, "kinetic_energy": "Y 77%"}, {"frequency_cm-1": 69, "symmetry": "Ag", "relative_intensity": null, "raman_active": true, "kinetic_energy": "Se 92%"}, {"frequency_cm-1": 73, "symmetry": "B2g", "relative_intensity": null, "raman_active": true, "kinetic_energy": "Y 59%, Se 35%"}, {"frequency_cm-1": 74, "symmetry": "B2u (∥ b)", "relative_intensity": 6, "raman_active": false, "kinetic_energy": "Se 63%, Y 34%"}, {"frequency_cm-1": 87, "symmetry": "B1g", "relative_intensity": null, "raman_active": true, "kinetic_energy": "Y 88%"}, {"frequency_cm-1": 98, "symmetry": "B1g", "relative_intensity": null, "raman_active": true, "kinetic_energy": "Y 85%"}, {"frequency_cm-1": 106, "symmetry": "Au", "relative_intensity": null, "raman_active": false, "kinetic_energy": "Y 57%, O 27%, Si 16%"}, {"frequency_cm-1": 118, "symmetry": "B2u (∥ b)", "relative_intensity": 0, "raman_active": false, "kinetic_energy": "Y 64%, Se 33%"}, {"frequency_cm-1": 118, "symmetry": "B3u (∥ a)", "relative_intensity": 12, "raman_active": false, "kinetic_energy": "Se 56%, Y 42%"}, {"frequency_cm-1": 119, "symmetry": "Ag", "relative_intensity": null, "raman_active": true, "kinetic_energy": "Y 71%, Se 20%"}, {"frequency_cm-1": 119, "symmetry": "B1g", "relative_intensity": null, "raman_active": true, "kinetic_energy": "Se 91%"}, {"frequency_cm-1": 135, "symmetry": "B2u (∥ b)", "relative_intensity": 0, "raman_active": false, "kinetic_energy": "Y 98%"}, {"frequency_cm-1": 137, "symmetry": "B3g", "relative_intensity": null, "raman_active": true, "kinetic_energy": "Se 49%, Y 36%"}, {"frequency_cm-1": 137, "symmetry": "B1u (∥ c)", "relative_intensity": 35, "raman_active": false, "kinetic_energy": "Se 55%, Y 35%"}, {"frequency_cm-1": 138, "symmetry": "B2g", "relative_intensity": null, "raman_active": true, "kinetic_energy": "Y 88%"}, {"frequency_cm-1": 139, "symmetry": "Au", "relative_intensity": null, "raman_active": false, "kinetic_energy": "Se 92%"}, {"frequency_cm-1": 140, "symmetry": "Ag", "relative_intensity": null, "raman_active": true, "kinetic_energy": "Y 85%"}, {"frequency_cm-1": 142, "symmetry": "B2g", "relative_intensity": null, "raman_active": true, "kinetic_energy": "Se 51%, Y 40%"}, {"frequency_cm-1": 150, "symmetry": "B1u (∥ c)", "relative_intensity": 0, "raman_active": false, "kinetic_energy": "Y 78%"}, {"frequency_cm-1": 150, "symmetry": "B3u (∥ a)", "relative_intensity": 0, "raman_active": false, "kinetic_energy": "Y 54%, Se 33%"}, {"frequency_cm-1": 160, "symmetry": "B3g", "relative_intensity": null, "raman_active": true, "kinetic_energy": "Y 50%, Se 36%"}, {"frequency_cm-1": 162, "symmetry": "B2u (∥ b)", "relative_intensity": 2, "raman_active": false, "kinetic_energy": "Y 57%, Se 31%"}, {"frequency_cm-1": 163, "symmetry": "Ag", "relative_intensity": null, "raman_active": true, "kinetic_energy": "Y 55%, Se 35%"}, {"frequency_cm-1": 166, "symmetry": "Au", "relative_intensity": null, "raman_active": false, "kinetic_energy": "Y 93%"}, {"frequency_cm-1": 167, "symmetry": "B2u (∥ b)", "relative_intensity": 6, "raman_active": false, "kinetic_energy": "Y 51%, Se 46%"}, {"frequency_cm-1": 169, "symmetry": "B1g", "relative_intensity": null, "raman_active": true, "kinetic_energy": "Se 50%, Y 37%"}, {"frequency_cm-1": 173, "symmetry": "Ag", "relative_intensity": null, "raman_active": true, "kinetic_energy": "Y 52%, Se 36%"}, {"frequency_cm-1": 181, "symmetry": "B3u (∥ a)", "relative_intensity": 15, "raman_active": false, "kinetic_energy": "Se 79%"}, {"frequency_cm-1": 185, "symmetry": "B1g", "relative_intensity": null, "raman_active": true, "kinetic_energy": "Y 67%, Se 26%"}, {"frequency_cm-1": 195, "symmetry": "B2g", "relative_intensity": null, "raman_active": true, "kinetic_energy": "Y 81%"}, {"frequency_cm-1": 210, "symmetry": "B1g", "relative_intensity": null, "raman_active": true, "kinetic_energy": "Y 80%"}, {"frequency_cm-1": 222, "symmetry": "B3g", "relative_intensity": null, "raman_active": true, "kinetic_energy": "Y 83%"}, {"frequency_cm-1": 225, "symmetry": "B3u (∥ a)", "relative_intensity": 1, "raman_active": false, "kinetic_energy": "Y 97%"}, {"frequency_cm-1": 226, "symmetry": "B1u (∥ c)", "relative_intensity": 7, "raman_active": false, "kinetic_energy": "O 46%, Si 29%, Y 24%", "motion": "shifts SiO₄ groups"}, {"frequency_cm-1": 232, "symmetry": "B2g", "relative_intensity": null, "raman_active": true, "kinetic_energy": "O 53%, Si 31%", "motion": "shifts SiO₄ groups"}, {"frequency_cm-1": 237, "symmetry": "B2g", "relative_intensity": null, "raman_active": true, "kinetic_energy": "O 82%", "motion": "turns SiO₄ groups"}, {"frequency_cm-1": 243, "symmetry": "B2u (∥ b)", "relative_intensity": 57, "raman_active": false, "kinetic_energy": "O 41%, Y 30%, Si 28%", "motion": "shifts SiO₄ groups"}, {"frequency_cm-1": 244, "symmetry": "B1g", "relative_intensity": null, "raman_active": true, "kinetic_energy": "O 73%, Si 22%", "motion": "stretches Y–O"}, {"frequency_cm-1": 254, "symmetry": "B3u (∥ a)", "relative_intensity": 12, "raman_active": false, "kinetic_energy": "O 92%", "motion": "turns SiO₄ groups"}, {"frequency_cm-1": 257, "symmetry": "Au", "relative_intensity": null, "raman_active": false, "kinetic_energy": "O 93%", "motion": "turns SiO₄ groups"}, {"frequency_cm-1": 259, "symmetry": "B1u (∥ c)", "relative_intensity": 37, "raman_active": false, "kinetic_energy": "O 53%, Y 25%", "motion": "shifts SiO₄ groups"}, {"frequency_cm-1": 260, "symmetry": "B1g", "relative_intensity": null, "raman_active": true, "kinetic_energy": "O 67%, Y 15%"}, {"frequency_cm-1": 274, "symmetry": "B3g", "relative_intensity": null, "raman_active": true, "kinetic_energy": "O 72%, Y 19%", "motion": "stretches Y–O"}, {"frequency_cm-1": 277, "symmetry": "B2g", "relative_intensity": null, "raman_active": true, "kinetic_energy": "O 95%", "motion": "turns SiO₄ groups"}, {"frequency_cm-1": 281, "symmetry": "B2u (∥ b)", "relative_intensity": 5, "raman_active": false, "kinetic_energy": "O 56%, Si 32%", "motion": "shifts SiO₄ groups"}, {"frequency_cm-1": 282, "symmetry": "Ag", "relative_intensity": null, "raman_active": true, "kinetic_energy": "O 67%, Y 22%", "motion": "stretches Y–O"}, {"frequency_cm-1": 294, "symmetry": "B1g", "relative_intensity": null, "raman_active": true, "kinetic_energy": "O 80%", "motion": "turns SiO₄ groups"}, {"frequency_cm-1": 295, "symmetry": "B1u (∥ c)", "relative_intensity": 0, "raman_active": false, "kinetic_energy": "O 94%", "motion": "turns SiO₄ groups"}, {"frequency_cm-1": 299, "symmetry": "Au", "relative_intensity": null, "raman_active": false, "kinetic_energy": "O 54%, Y 37%", "motion": "shifts SiO₄ groups"}, {"frequency_cm-1": 306, "symmetry": "B3u (∥ a)", "relative_intensity": 67, "raman_active": false, "kinetic_energy": "O 54%, Y 35%", "motion": "shifts SiO₄ groups"}, {"frequency_cm-1": 320, "symmetry": "B2u (∥ b)", "relative_intensity": 4, "raman_active": false, "kinetic_energy": "O 91%", "motion": "turns SiO₄ groups"}, {"frequency_cm-1": 321, "symmetry": "Ag", "relative_intensity": null, "raman_active": true, "kinetic_energy": "O 87%", "motion": "stretches Y–O"}, {"frequency_cm-1": 321, "symmetry": "B3g", "relative_intensity": null, "raman_active": true, "kinetic_energy": "O 86%", "motion": "stretches Y–O"}, {"frequency_cm-1": 329, "symmetry": "B2g", "relative_intensity": null, "raman_active": true, "kinetic_energy": "O 68%, Si 25%", "motion": "shifts SiO₄ groups"}, {"frequency_cm-1": 349, "symmetry": "B1g", "relative_intensity": null, "raman_active": true, "kinetic_energy": "O 72%, Si 23%", "motion": "stretches Y–O"}, {"frequency_cm-1": 359, "symmetry": "B3g", "relative_intensity": null, "raman_active": true, "kinetic_energy": "O 92%", "motion": "bends SiO₄ groups"}, {"frequency_cm-1": 361, "symmetry": "Ag", "relative_intensity": null, "raman_active": true, "kinetic_energy": "O 91%", "motion": "bends SiO₄ groups"}, {"frequency_cm-1": 368, "symmetry": "B1u (∥ c)", "relative_intensity": 3, "raman_active": false, "kinetic_energy": "O 96%", "motion": "turns SiO₄ groups"}, {"frequency_cm-1": 375, "symmetry": "B2u (∥ b)", "relative_intensity": 0, "raman_active": false, "kinetic_energy": "O 95%", "motion": "turns SiO₄ groups"}, {"frequency_cm-1": 383, "symmetry": "Au", "relative_intensity": null, "raman_active": false, "kinetic_energy": "O 100%", "motion": "bends SiO₄ groups"}, {"frequency_cm-1": 396, "symmetry": "B3u (∥ a)", "relative_intensity": 0, "raman_active": false, "kinetic_energy": "O 98%", "motion": "bends SiO₄ groups"}, {"frequency_cm-1": 419, "symmetry": "B1u (∥ c)", "relative_intensity": 20, "raman_active": false, "kinetic_energy": "O 76%, Si 22%", "motion": "bends SiO₄ groups"}, {"frequency_cm-1": 443, "symmetry": "B2u (∥ b)", "relative_intensity": 24, "raman_active": false, "kinetic_energy": "O 78%, Si 21%", "motion": "bends SiO₄ groups"}, {"frequency_cm-1": 446, "symmetry": "B3g", "relative_intensity": null, "raman_active": true, "kinetic_energy": "O 99%", "motion": "bends SiO₄ groups"}, {"frequency_cm-1": 454, "symmetry": "B2g", "relative_intensity": null, "raman_active": true, "kinetic_energy": "O 80%, Si 19%", "motion": "bends SiO₄ groups"}, {"frequency_cm-1": 465, "symmetry": "Ag", "relative_intensity": null, "raman_active": true, "kinetic_energy": "O 100%", "motion": "bends SiO₄ groups"}, {"frequency_cm-1": 466, "symmetry": "B1g", "relative_intensity": null, "raman_active": true, "kinetic_energy": "O 78%, Si 18%", "motion": "bends SiO₄ groups"}, {"frequency_cm-1": 507, "symmetry": "Au", "relative_intensity": null, "raman_active": false, "kinetic_energy": "O 97%", "motion": "bends SiO₄ groups"}, {"frequency_cm-1": 523, "symmetry": "Au", "relative_intensity": null, "raman_active": false, "kinetic_energy": "O 71%, Si 26%", "motion": "bends SiO₄ groups"}, {"frequency_cm-1": 527, "symmetry": "B1u (∥ c)", "relative_intensity": 23, "raman_active": false, "kinetic_energy": "O 70%, Si 27%", "motion": "bends SiO₄ groups"}, {"frequency_cm-1": 531, "symmetry": "B3u (∥ a)", "relative_intensity": 0, "raman_active": false, "kinetic_energy": "O 98%", "motion": "bends SiO₄ groups"}, {"frequency_cm-1": 537, "symmetry": "B3u (∥ a)", "relative_intensity": 29, "raman_active": false, "kinetic_energy": "O 69%, Si 28%", "motion": "bends SiO₄ groups"}, {"frequency_cm-1": 551, "symmetry": "B2u (∥ b)", "relative_intensity": 6, "raman_active": false, "kinetic_energy": "O 83%", "motion": "bends SiO₄ groups"}, {"frequency_cm-1": 566, "symmetry": "B3g", "relative_intensity": null, "raman_active": true, "kinetic_energy": "O 76%, Si 22%", "motion": "bends SiO₄ groups"}, {"frequency_cm-1": 567, "symmetry": "Ag", "relative_intensity": null, "raman_active": true, "kinetic_energy": "O 76%, Si 22%", "motion": "bends SiO₄ groups"}, {"frequency_cm-1": 570, "symmetry": "B2g", "relative_intensity": null, "raman_active": true, "kinetic_energy": "O 82%, Si 16%", "motion": "bends SiO₄ groups"}, {"frequency_cm-1": 589, "symmetry": "B1g", "relative_intensity": null, "raman_active": true, "kinetic_energy": "O 84%", "motion": "bends SiO₄ groups"}, {"frequency_cm-1": 836, "symmetry": "B1u (∥ c)", "relative_intensity": 46, "raman_active": false, "kinetic_energy": "O 61%, Si 39%", "motion": "stretches Si–O antisymmetrically"}, {"frequency_cm-1": 836, "symmetry": "Au", "relative_intensity": null, "raman_active": false, "kinetic_energy": "O 97%", "motion": "stretches Si–O symmetrically"}, {"frequency_cm-1": 844, "symmetry": "B3g", "relative_intensity": null, "raman_active": true, "kinetic_energy": "O 95%", "motion": "stretches Si–O"}, {"frequency_cm-1": 850, "symmetry": "B3u (∥ a)", "relative_intensity": 5, "raman_active": false, "kinetic_energy": "O 98%", "motion": "stretches Si–O symmetrically"}, {"frequency_cm-1": 851, "symmetry": "Ag", "relative_intensity": null, "raman_active": true, "kinetic_energy": "O 99%", "motion": "stretches Si–O symmetrically"}, {"frequency_cm-1": 851, "symmetry": "B2g", "relative_intensity": null, "raman_active": true, "kinetic_energy": "O 61%, Si 39%", "motion": "stretches Si–O antisymmetrically"}, {"frequency_cm-1": 865, "symmetry": "B2u (∥ b)", "relative_intensity": 74, "raman_active": false, "kinetic_energy": "O 63%, Si 37%", "motion": "stretches Si–O antisymmetrically"}, {"frequency_cm-1": 879, "symmetry": "B1g", "relative_intensity": null, "raman_active": true, "kinetic_energy": "O 62%, Si 37%", "motion": "stretches Si–O antisymmetrically"}, {"frequency_cm-1": 927, "symmetry": "B1u (∥ c)", "relative_intensity": 49, "raman_active": false, "kinetic_energy": "O 56%, Si 44%", "motion": "stretches Si–O antisymmetrically"}, {"frequency_cm-1": 929, "symmetry": "B3g", "relative_intensity": null, "raman_active": true, "kinetic_energy": "O 60%, Si 40%", "motion": "stretches Si–O antisymmetrically"}, {"frequency_cm-1": 934, "symmetry": "Au", "relative_intensity": null, "raman_active": false, "kinetic_energy": "O 56%, Si 44%", "motion": "stretches Si–O antisymmetrically"}, {"frequency_cm-1": 938, "symmetry": "B2g", "relative_intensity": null, "raman_active": true, "kinetic_energy": "O 54%, Si 46%", "motion": "stretches Si–O antisymmetrically"}, {"frequency_cm-1": 940, "symmetry": "B1g", "relative_intensity": null, "raman_active": true, "kinetic_energy": "O 55%, Si 45%", "motion": "stretches Si–O antisymmetrically"}, {"frequency_cm-1": 942, "symmetry": "Ag", "relative_intensity": null, "raman_active": true, "kinetic_energy": "O 58%, Si 42%", "motion": "stretches Si–O antisymmetrically"}, {"frequency_cm-1": 944, "symmetry": "B3u (∥ a)", "relative_intensity": 100, "raman_active": false, "kinetic_energy": "O 56%, Si 43%", "motion": "stretches Si–O antisymmetrically"}, {"frequency_cm-1": 976, "symmetry": "B2u (∥ b)", "relative_intensity": 16, "raman_active": false, "kinetic_energy": "O 55%, Si 45%", "motion": "stretches Si–O antisymmetrically"}]}, "ground_state": {"method": "r²SCAN", "program": "dft", "energy_above_hull_meV_per_atom": 0, "magnetic_order": "none"}, "notes_on_the_results": {"notes": ["The Born charges, as means over directions and each element's atoms, are 3.98 for Y, 3.37 for Si, −2.30 for O and −2.14 for Se. A line's dipole needn't follow from the mean Born charges, since their principal values run from −2.73 to −1.79 for O and from −2.56 to −1.76 for Se."]}, "run_times": {"this_property": ["r²SCAN DFPT Γ-point phonons, permittivity and Born charges with their ground state (32 atoms, 24 k-points, further k-points of its own for the field's response): 3.0 min on 16 vCPUs (Intel Xeon)."]}}